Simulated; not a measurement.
{"formula": "Y10Bi3Te3", "space_group": "P-62m", "property": "relaxed structure and formation energy", "method": {"name": "r²SCAN+rVV10", "program": "our DFT code"}, "notes": ["A learned potential took the relaxation's first steps, and DFT finished it. No distortion of lower symmetry was looked for, except any that an order of spins or orbitals brings, so the crystal may be unstable against one.", "The values with spin–orbit coupling rest on a further run, with no atom moved and the spins started along c. All the others leave it out. In our tests on six compounds, our DFT code and VASP differed by 0.01 eV per atom on average in the coupling's effect on the formation energy.", "The hull is built from a list of measured and predicted phases of these elements, in the same method. Most of those were relaxed by a learned potential and then loosely by DFT, which in a few left the potential's cell as it was.", "In our tests the cohesive energies of 22 transition metals missed by 0.4 eV per atom on average, and a compound carries its elements' errors in proportion.", "Without spin–orbit coupling, which lowers free atoms of Tl, Pb, Bi and Po, the cohesive energy is too high.", "The states at the Fermi level are averaged over about 0.1 eV.", "A label such as Y1 counts that element's sites, in the structure's order.", "The formation energy is relative to hcp Y (ferromagnetic in r²SCAN+rVV10, unlike the real metal; the moments lower that metal by about 40 meV per Y atom), rhombohedral Bi and trigonal Te.", "Our list of phases has no other structure of this formula, so none was compared."], "caution": "Some of these results are doubtful; see the notes after them.", "values": {"formation_energy_eV_per_atom": -1.003, "energy_above_hull_meV_per_atom": 45, "cohesive_energy_eV_per_atom": 4.67, "band_gap_eV": 0.0, "states_at_fermi_level_per_eV_per_atom": 0.46, "unenhanced_sommerfeld_coefficient_mJ_per_K2_per_mol_of_atoms": 1.07, "density_g_per_cm3": 7.08, "volume_Å3_per_atom": 27.83, "magnetic_order": "antiferromagnetic", "kind_of_order_is_decided_in_this_method": true, "net_moment_μB_per_formula_unit": 0.0, "formation_energy_with_spin_orbit_eV_per_atom": -0.985, "band_gap_with_spin_orbit_eV": 0.0, "states_at_fermi_level_with_spin_orbit_per_eV_per_atom": 0.46, "dimensions_of_bonding": 3, "is_polar": false, "nearest_neighbours_Å": {"Y–Te": 3.06, "Y–Bi": 3.09, "Y–Y": 3.09}, "neighbours": {"Y1": "3 Bi (2 at 3.09 and 1 at 3.28 Å), 2 Te at 3.34 Å and 10 Y (4 at 3.80, 4 at 3.87 and 2 at 3.95 Å)", "Y2": "3 Te (2 at 3.06 and 1 at 3.31 Å), 2 Bi at 3.35 Å and 10 Y (4 at 3.79, 4 at 3.87 and 2 at 3.96 Å)", "Y3": "8 Y (2 at 3.09 to 3.15 and 6 at 3.79 to 3.80 Å), 3 Te at 3.22 Å and 3 Bi at 3.22 Å", "Bi": "9 Y at 3.09 to 3.35 Å", "Te": "9 Y at 3.06 to 3.34 Å"}, "lowest_mixture_of_other_formulas": [{"formula": "Y6BiTe2", "space_group": "Pnma", "share_of_atoms": 0.711, "formation_energy_eV_per_atom": -0.986, "structure_is_by_analogy": true}, {"formula": "Y4Bi3Te", "space_group": "I4/mmm", "share_of_atoms": 0.237, "formation_energy_eV_per_atom": -1.272, "structure_is_from": "Alexandria"}, {"formula": "Y5Bi3", "space_group": "Pnma", "share_of_atoms": 0.053, "formation_energy_eV_per_atom": -0.889, "structure_is_from": "the Materials Project"}], "energy_above_that_mixture_meV_per_atom": 45}, "structure": {"cell": {"a": 9.078, "c": 6.24}, "sites": [["Y", "3f", 0.2511, 0, 0], ["Y", "3g", 0.7481, 0, 0.5], ["Y", "4h", "1/3", "2/3", 0.2522], ["Bi", "3f", 0.6128, 0, 0], ["Te", "3g", 0.3835, 0, 0.5]], "relaxed_in": "r²SCAN+rVV10", "before_relaxation": {"source": "a calculated one from the Alexandria database", "space_group": "P-62m", "cell": {"a": 9.125, "c": 6.277}, "sites": [["Y", "3f", 0.2503, 0, 0], ["Y", "3g", 0.7492, 0, 0.5], ["Y", "4h", "1/3", "2/3", 0.2513], ["Bi", "3f", 0.6117, 0, 0], ["Te", "3g", 0.3851, 0, 0.5]]}}, "notes_on_the_results": {"notes": ["Through its 2 Te, Y1 shares corners with 16 Y (Y–Te–Y 71 to 138°). Through its 3 Te, Y2 shares edges with 4 Y, and corners with 16 Y (Y–Te–Y 74 to 141°). Through its 3 Te, Y3 shares a face with 1 Y, edges with 3 Y, and corners with 15 Y (Y–Te–Y 71 to 142°). That count leaves out Bi.", "DFT often gives a metal weak moments that the real one lacks, so this one's may not be real."], "on_the_method": {"known_error": "On compounds with a large volume per atom in our tests, it missed measured formation enthalpies by 0.06 eV per atom and volumes by 1.7% on average. Its competing phases and elements may have used any of our builds. Put on one zero, their energies agreed within 0.13 meV per atom in nine of ten, but about one magnetic run in fifty ended in another state."}}, "run_times": {"relaxation_and_ground_state": ["The learned potential PET-MAD, first guess at the structure, which DFT may not use (16 atoms): 16 s on 4 vCPUs (AMD EPYC).", "Our DFT code, r²SCAN+rVV10 single point, 2 runs (16 atoms): 21 s (96 k-points, light settings) and 79 s (36 k-points, spin-polarised) on 4 vCPUs (Intel Xeon).", "Our DFT code, r²SCAN+rVV10 single point, 22 runs: from 8 s (16 atoms, 96 k-points, spin-polarised, light settings) to 2.1 min (32 atoms, 144 k-points, spin-polarised) on 16 vCPUs, summing to 15 min.", "Our DFT code, r²SCAN+rVV10 relaxation, 5 runs: from 8 s (16 atoms, 96 k-points, 4 steps) to 3.6 min (32 atoms, 144 k-points, spin-polarised, 4 steps) on 16 vCPUs, summing to 9.6 min.", "Our DFT code, r²SCAN+rVV10 single point with band energies (32 atoms, 144 k-points, bands at 48 k-points, spin-polarised): 4.6 min on 16 vCPUs (Intel Xeon).", "Our DFT code, r²SCAN+rVV10 single point with density of states (32 atoms, 48 k-points, 384-point k-mesh for the density of states, spin-polarised): 58 s on 16 vCPUs (AMD EPYC).", "Our DFT code, r²SCAN+rVV10+SOC single point with density of states (32 atoms, 48 k-points, 384-point k-mesh for the density of states): 1.9 min on 16 vCPUs (AMD EPYC).", "Together these used 8.8 vCPU-hours."]}}